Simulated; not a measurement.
{"formula": "SrY5Mg6", "space_group": "Immm", "property": "relaxed structure and formation energy", "method": {"name": "r²SCAN", "program": "dft", "known_error": "On alloys and other crystals with few anions or none in our tests, it missed measured formation enthalpies by 0.05 eV per atom and volumes by 1.5% on average. Its competing phases and elements may have used any of our builds. Put on one zero, their energies agreed within 0.13 meV per atom in nine of ten, but about one magnetic run in fifty ended in another state."}, "notes": ["A learned potential took the relaxation's first steps, and DFT finished it. No distortion of lower symmetry was looked for, except any that an order of spins or orbitals brings, so the crystal may be unstable against one.", "The hull is built from a list of measured and predicted phases of these elements, in the same method. Most of those were relaxed by a learned potential and then loosely by DFT, which in a few left the potential's cell as it was.", "In our tests the cohesive energies of 22 transition metals missed by 0.4 eV per atom on average, and a compound carries its elements' errors in proportion.", "The states at the Fermi level are averaged over about 0.1 eV.", "A label such as Y1 counts that element's sites, in the structure's order.", "The formation energy is relative to fcc Sr (ferromagnetic in r²SCAN, unlike the real metal; the moments lower that metal by about 8 meV per Sr atom), hcp Y (ferromagnetic in r²SCAN, unlike the real metal; the moments lower that metal by about 40 meV per Y atom) and hcp Mg.", "Our list of phases has no other structure of this formula, so none was compared.", "r²SCAN can give a metal moments that are too large, or that the real one lacks, and can choose the wrong order."], "structure": {"cell": {"a": 5.47, "b": 7.763, "c": 16.398}, "sites": [["Sr", "2a", 0, 0, 0], ["Y", "2d", 0.5, 0, 0.5], ["Y", "4i", 0, 0, 0.3323], ["Y", "4j", 0.5, 0, 0.1649], ["Mg", "4h", 0, 0.2327, 0.5], ["Mg", "8l", 0, 0.2581, 0.1712]], "relaxed_in": "r²SCAN", "before_relaxation": {"source": "a calculated one from the Alexandria database", "space_group": "Immm", "cell": {"a": 5.456, "b": 7.728, "c": 16.353}, "sites": [["Sr", "2a", 0, 0, 0], ["Y", "2d", 0.5, 0, 0.5], ["Y", "4i", 0, 0, 0.332], ["Y", "4j", 0.5, 0, 0.166], ["Mg", "4h", 0, 0.2335, 0.5], ["Mg", "8l", 0, 0.2573, 0.1707]]}}, "values": {"formation_energy_eV_per_atom": -0.073, "energy_above_hull_meV_per_atom": 34, "cohesive_energy_eV_per_atom": 2.79, "band_gap_eV": 0.0, "states_at_fermi_level_per_eV_per_atom": 0.85, "unenhanced_sommerfeld_coefficient_mJ_per_K2_per_mol_of_atoms": 2.01, "density_g_per_cm3": 3.23, "volume_Å3_per_atom": 29.01, "magnetic_order": "ferromagnetic", "kind_of_order_is_decided_in_this_method": true, "net_moment_μB_per_formula_unit": 0.1, "dimensions_of_bonding": 3, "is_polar": false, "nearest_neighbours_Å": {"Y–Mg": 3.28, "Sr–Mg": 3.43}, "neighbours": {"Sr": "8 Mg (4 at 3.43 and 4 at 3.45 Å) and 6 Y (4 at 3.85 and 2 at 3.88 Å)", "Y1": "8 Mg (4 at 3.28 and 4 at 3.38 Å), 4 Y at 3.88 Å and 2 Sr at 3.88 Å", "Y2": "8 Mg (2 at 3.29, 2 at 3.31 and 4 at 3.32 Å) and 6 Y (2 at 3.87 and 4 at 3.88 Å)", "Y3": "8 Mg (2 at 3.28, 4 at 3.39 and 2 at 3.41 Å), 2 Sr at 3.85 Å and 4 Y (2 at 3.87 and 2 at 3.88 Å)", "Mg1": "6 Y (2 at 3.28, 2 at 3.29 and 2 at 3.41 Å), 2 Sr at 3.43 Å and 1 Mg at 3.61 Å", "Mg2": "7 Y at 3.28 to 3.39 Å and 1 Sr at 3.45 Å"}, "lowest_mixture_of_other_formulas": [{"formula": "YMg", "space_group": "Pm-3m", "share_of_atoms": 0.833, "formation_energy_eV_per_atom": -0.112, "structure_is_from": "the Materials Project"}, {"formula": "SrMg2", "space_group": "P6_3/mmc", "share_of_atoms": 0.125, "formation_energy_eV_per_atom": -0.111, "structure_is_from": "the Materials Project"}, {"formula": "Sr", "share_of_atoms": 0.042}], "energy_above_that_mixture_meV_per_atom": 34}, "run_times": {"relaxation_and_ground_state": ["The learned potential PET-MAD, first guess at the structure, which DFT may not use (12 atoms): 13 s on 4 vCPUs (AMD EPYC).", "r²SCAN single point, 3 runs (12 atoms): from 13 s (120 k-points, light settings) to 32 s (243 k-points) on 4 vCPUs (Intel Xeon), summing to 70 s.", "r²SCAN single point, 8 runs (12 atoms, spin-polarised): from 9 s (120 k-points, light settings) to 32 s (243 k-points) on 16 vCPUs, summing to 2.7 min.", "r²SCAN relaxation (12 atoms, 135 k-points, spin-polarised, 4 steps): 23 s on 16 vCPUs (Intel Xeon).", "r²SCAN single point with band energies (12 atoms, 243 k-points, bands at 110 k-points, spin-polarised): 63 s on 16 vCPUs (Intel Xeon).", "Together these used 72 vCPU-minutes."]}}